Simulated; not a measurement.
{"formula": "Fe4Ni7Zn", "space_group": "P-1", "property": "magnetic ground state among collinear orders", "method": {"name": "r²SCAN", "program": "dft", "known_error": "On metals of V to Ni other than oxides and halides in our tests, it told rightly whether a magnet has a net moment or is an antiferromagnet in 82 of 96, made strong magnets' net moments 14% too large on average, and gave moments to 13 of 22 that have no magnetic order. Its competing phases and elements may have used any of our builds. Put on one zero, their energies agreed within 0.13 meV per atom in nine of ten, but about one magnetic run in fifty ended in another state."}, "notes": ["The moments are spins alone, and a site's is that within a sphere whose radius is about 0.4 of its atom's shortest bond.", "A label such as Fe1 counts that element's sites, in the structure's order.", "Moments that are too large can reverse the polarisation's sign, as they do in iron.", "r²SCAN puts the magnetic metals Cr, Fe and Co too low in energy beside many of their compounds, so one that has been made can seem unstable, most of all where that element is among its competing phases.", "In our tests r²SCAN made most magnetic metals' net moments too large, a few by over half. A weak moment can be several times too large, and even a large one may not be real."], "caution": "Some of these results are doubtful; see the notes after them.", "structure": {"cell": {"a": 4.372, "b": 4.991, "c": 6.607, "alpha": 78.35, "beta": 72.16, "gamma": 89.69}, "sites": [["Fe", "2i", 0.1773, 0.9263, 0.3283], ["Fe", "2i", 0.328, 0.3358, 0.6648], ["Ni", "1a", 0, 0, 0], ["Ni", "2i", 0.1693, 0.4175, 0.3392], ["Ni", "2i", 0.3315, 0.8362, 0.6622], ["Ni", "2i", 0.4993, 0.2473, 0.9968], ["Zn", "1c", 0, 0.5, 0]], "relaxed_in": "r²SCAN", "starting_structure": "a calculated one from the Alexandria database"}, "values": {"magnetic_order": "ferromagnetic", "kind_of_order_is_decided_in_this_method": true, "net_moment_μB_per_formula_unit": 15.97, "magnetisation_T": 1.39, "site_moments_μB": {"Fe1": 3.02, "Fe2": 2.97, "Ni1": 0.72, "Ni2": 0.73, "Ni3": 0.71, "Ni4": 0.65, "Zn": -0.04}, "spin_polarisation_at_fermi_level_percent": -55, "list_of_orders": [{"order": "parallel spins", "energy_meV_per_magnetic_atom": 0}, {"order": "spins opposed in none of the Fe2–Fe2 pairs at 2.50 Å, none of the Fe1–Fe2 pairs at 2.53 Å, none at 2.56 Å, none of the Fe1–Fe1 pairs at 2.57 Å and 1/3 of the Fe1–Fe2 pairs at 4.29 Å", "energy_meV_per_magnetic_atom": 32}, {"order": "spins opposed in all of the Fe2–Fe2 pairs at 2.50 Å, none of the Fe1–Fe2 pairs at 2.53 Å, none at 2.56 Å, none of the Fe1–Fe1 pairs at 2.57 Å and 2/3 of the Fe1–Fe2 pairs at 4.29 Å", "energy_meV_per_magnetic_atom": 61}]}, "ground_state": {"method": "r²SCAN", "program": "dft", "energy_above_hull_meV_per_atom": 70}, "notes_on_the_results": {"notes": ["By their coarse meshes of k-points, the list's energies can be several meV off.", "The polarisation is averaged over about 0.1 eV, and is negative since it favours the minority spin.", "This is the lowest state found from 36 collinear starts. The list's distances and energies, per Fe or Ni atom, are from rougher runs with fewer k-points, on the structure relaxed from parallel spins. With the two compared states relaxed and with the full k-points, the best other state lies 31 meV per Fe or Ni atom higher. The list leaves out further states, from +66 up."]}}